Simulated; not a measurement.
{"formula": "Fe(N2H5)2(SO4)2", "space_group": "P-1", "property": "magnetic ground state among collinear orders", "method": {"name": "r²SCAN+U+rVV10 (U = 2.5 eV on Fe)", "program": "dft", "known_error": "On oxides and halides with a U in our tests, it told rightly whether a magnet has a net moment or is an antiferromagnet in 158 of 184, missed measured ordered moments by 0.3 μB on average, and gave an order to 10 of 11 that really have none. Its competing phases and elements may have used one too. Put on one zero, their energies agreed within 0.13 meV per atom in nine of ten, but about one magnetic run in fifty ended in another state."}, "notes": ["The moments are spins alone, and a site's is that within a sphere whose radius is about 0.4 of its atom's shortest bond.", "In our tests on oxides, the gap in r²SCAN with a U missed measured ones by 0.5 eV on average, and was about as often too wide as too narrow."], "caution": "Some of these results are doubtful; see the notes after them.", "structure": {"cell": {"a": 5.353, "b": 5.735, "c": 7.339, "alpha": 93.1, "beta": 105.19, "gamma": 99.14}, "sites": [["Fe", "1a", 0, 0, 0], ["N", "2i", 0.0661, 0.8288, 0.2617], ["N", "2i", 0.2573, 0.6737, 0.2873], ["H", "2i", 0.1053, 0.274, 0.7304], ["H", "2i", 0.1271, 0.9434, 0.3826], ["H", "2i", 0.2064, 0.5451, 0.1752], ["H", "2i", 0.2751, 0.5969, 0.4144], ["H", "2i", 0.4351, 0.7776, 0.2903], ["S", "2i", 0.3656, 0.7455, 0.7799], ["O", "2i", 0.178, 0.7244, 0.8984], ["O", "2i", 0.3052, 0.5267, 0.6477], ["O", "2i", 0.3411, 0.9534, 0.6708], ["O", "2i", 0.3618, 0.2338, 0.095]], "relaxed_in": "r²SCAN+U+rVV10 (U = 2.5 eV on Fe)", "starting_structure": "a measured one from the Crystallography Open Database"}, "values": {"magnetic_order": "antiferromagnetic", "kind_of_order_is_decided_in_this_method": true, "net_moment_μB_per_formula_unit": 0.0, "site_moments_μB": {"Fe": [3.49, -3.49]}, "list_of_orders": [{"order": "the ground state's order (spins opposed in all of the Fe–Fe pairs at 5.35 Å, none at 5.74 Å and all at 7.34 Å)", "energy_meV_per_magnetic_atom": -2.6}, {"order": "spins opposed in all of the Fe–Fe pairs at 5.35 Å, none at 5.74 Å and none at 7.34 Å", "energy_meV_per_magnetic_atom": -2.6}, {"order": "spins opposed in all of the Fe–Fe pairs at 5.35 Å, all at 5.74 Å and all at 7.34 Å", "energy_meV_per_magnetic_atom": -2.6}, {"order": "spins opposed in all of the Fe–Fe pairs at 5.35 Å, all at 5.74 Å and none at 7.34 Å", "energy_meV_per_magnetic_atom": -2.5}, {"order": "parallel spins", "energy_meV_per_magnetic_atom": 0}]}, "ground_state": {"method": "r²SCAN+U+rVV10", "program": "dft", "energy_above_hull_meV_per_atom": 88}, "notes_on_the_results": {"notes": ["By their coarse meshes of k-points, the list's energies can be several meV off.", "One compound that might be among its lowest competing phases, Fe₇S₈ (from the Materials Project, space group P3_121, with 45 atoms in its primitive cell), went uncalculated, so the energy above the hull may be too low.", "Spins are opposed in all of the Fe–Fe pairs at 5.35 Å and in none at 5.74 Å. The spins form alternating (1 0 −1) layers, 4.8 Å apart.", "This is the lowest state found from nine collinear starts. The list's distances and energies, per Fe, are from rougher runs with fewer k-points, on the structure relaxed from parallel spins. With the full k-points, and relaxed only where that promised a gain, this state lies 2.6 meV per Fe below parallel spins. Relaxing this order promised next to no gain, so its structure is the one to which the parallel start relaxed. The list leaves out further states, from −0.1 up.", "The electrons with a U may settle in several states, and this is the lowest that a search found in this cell."]}}